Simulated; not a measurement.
{"formula": "C8H12N2O6", "space_group": "P2_1/c", "property": "orbital make-up of the electronic states", "method": {"name": "r²SCAN+rVV10, with Löwdin's projections of the states", "program": "our DFT code", "known_error": "In our tests on 61 crystals, our DFT code and VASP agreed within 0.05 eV on a centre and 1 point on a share nine times in ten, but another choice of orbitals often changes a share by 10 to 60% of itself, and typically moves a centre by 0.1 eV, or by 0.3 for an early metal's d and 0.7 for a metal's p."}, "notes": ["Our DFT code projects the states on free atoms' orbitals, made orthogonal by Löwdin's method, and our own script averages over energy, so counts and shares are approximate.", "A shell's centre is the mean energy of the middle 80% of its filled states, over all its element's atoms, and its marks are the means around their 10% and 90% points. Its count includes its share of the bonds, so a formally empty shell has one too.", "What a shell has below the lowest energy that is counted, as in the 2s bands of N, O and F, is left out, so its count can be short.", "Energies are from the valence-band top, and states are counted down to −12 eV. A shell may have gaps between its marks, so its centre is a mean and needn't be a level. Weight in a distant band can pull a mark far out, and the centre too.", "The shares of the highest filled and the lowest empty state are means over any states that are degenerate with them. Those within 0.3 eV can differ, since a flatter band nearby can outweigh that state.", "The rest of the states lies in shells that aren't named, such as most elements' outer s, or in no orbital, as between the atoms.", "The remaining notes are on the crystal's structure and ground state.", "In a crystal of molecules, the gap in r²SCAN+rVV10 was typically 35 to 45% narrower than by G₀W₀ in our tests."], "values": {"filled_shells": {"C 2p": {"electrons_per_atom": 2.4, "centre_eV": -5.45, "lower_mark_eV": -8.6, "upper_mark_eV": -2.7}, "H 1s": {"electrons_per_atom": 0.6, "centre_eV": -5.33, "lower_mark_eV": -9.1, "upper_mark_eV": -2.5}, "O 2p": {"electrons_per_atom": 4.5, "centre_eV": -3.48, "lower_mark_eV": -7.2, "upper_mark_eV": -0.7}, "N 2p": {"electrons_per_atom": 3.6, "centre_eV": -4.98, "lower_mark_eV": -9.2, "upper_mark_eV": -0.6}}, "shares_within_0.3_eV_of_the_valence_band_top_percent": {"O 2p": 80, "C 2p": 7, "N 2p": 7, "H 1s": 1, "the rest": 6}, "shares_within_0.3_eV_of_the_conduction_band_bottom_percent": {"C 2p": 45, "O 2p": 27, "N 2p": 21, "H 1s": 1, "the rest": 5}, "shares_of_the_highest_filled_state_percent": {"O 2p": 80, "C 2p": 8, "N 2p": 7, "the rest": 5}, "shares_of_the_lowest_empty_state_percent": {"C 2p": 45, "O 2p": 28, "N 2p": 20, "H 1s": 1, "the rest": 5}}, "structure": {"cell": {"a": 10.224, "b": 4.522, "c": 13.033, "beta": 123.37}, "sites": [["C", "4e", 0.0721, 0.0656, 0.177], ["C", "4e", 0.2592, 0.1811, 0.133], ["C", "4e", 0.3, 0.1251, 0.5597], ["C", "4e", 0.4203, 0.049, 0.9868], ["H", "4e", 0.05, 0.6188, 0.3612], ["H", "4e", 0.087, 0.6689, 0.667], ["H", "4e", 0.146, 0.1276, 0.2735], ["H", "4e", 0.1985, 0.1053, 0.4657], ["H", "4e", 0.3272, 0.5943, 0.1015], ["H", "4e", 0.458, 0.6779, 0.8674], ["O", "4e", 0.1173, 0.2613, 0.6077], ["O", "4e", 0.297, 0.563, 0.4039], ["O", "4e", 0.3471, -0.0028, 0.2067], ["N", "4e", 0.4329, 0.2642, 0.0618]], "relaxed_in": "r²SCAN+rVV10", "starting_structure": "a measured one from the Crystallography Open Database"}, "ground_state": {"method": "r²SCAN+rVV10", "program": "our DFT code", "energy_above_hull_meV_per_atom": 201, "magnetic_order": "none"}, "notes_on_the_results": {"notes": ["The remaining notes are on the crystal's structure and ground state.", "Its volume ends 8% smaller than in the measured structure from which it began. The calculation leaves out thermal and zero-point expansion."]}, "run_times": {"this_property": ["Our DFT code, r²SCAN+rVV10 single point with density of states (56 atoms, 54 k-points, 360-point k-mesh for the density of states): 53 s on 16 vCPUs (AMD EPYC)."]}}